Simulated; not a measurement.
{"formula": "CuNb2O6", "space_group": "C2/m", "property": "lattice thermal conductivity", "of": {"temperature_K": 300}, "method": {"name": "harmonic phonons by finite displacements in r²SCAN", "program": "Our DFT code for the forces and phonopy 4.13 for the interpolation, with our own scripts for the force constants and sums", "known_error": "In our tests of r²SCAN, 11 of 136 crystals with a measured structure had an imaginary mode, and in 7 crystals whose lowest mode was at 20i to 73i cm⁻¹, VASP's lay within 9 cm⁻¹ of it."}, "notes": ["Wavevectors q are in the reciprocal axes of the conventional cell.", "The remaining notes are on the crystal's structure and ground state.", "r²SCAN can choose the wrong magnetic order, or give one to a crystal that really has none."], "caution": "Some of these results are doubtful; see the notes after them.", "structure": {"cell": {"a": 9.784, "b": 3.781, "c": 6.401, "beta": 113.32}, "sites": [["Cu", "2a", 0, 0, 0], ["Nb", "4i", 0.1846, 0, 0.6535], ["O", "4i", 0.0129, 0, 0.7147], ["O", "4i", 0.3044, 0, 0.4291], ["O", "4i", 0.3456, 0, 0.9144]], "relaxed_in": "r²SCAN", "starting_structure": "a calculated one from the Open Quantum Materials Database"}, "values": {"conductivity_W_per_m_K": null}, "ground_state": {"method": "r²SCAN", "program": "our DFT code", "energy_above_hull_meV_per_atom": 53, "magnetic_order": "antiferromagnetic"}, "notes_on_the_results": {"notes": ["No conductivity was calculated, since the Boltzmann equation needs every phonon to be real.", "There are imaginary modes at 5 of the 6 wavevectors that were calculated. The lowest calculated mode is 119i cm⁻¹ at the zone-boundary point q = (1, 0, 0). It has 86% of its kinetic energy on O and 14% on Nb, and moves the atoms mostly along b. O moves furthest. So the crystal would distort at 0 K, unless zero-point motion prevents it. Heat can make such a structure stable, which harmonic phonons can't show.", "The remaining notes are on the crystal's structure and ground state.", "Another structure of this formula, a measured one (COD 1006090) in space group P2_1/c, lies 50 meV per atom below the crystal.", "Without a U, the gap in r²SCAN of a compound with moments on an open d shell can be several times too narrow."]}, "run_times": {"this_property": ["Our DFT code, r²SCAN single point, 81 runs (spin-polarised): from 10 s (18 atoms, 120 k-points) to 50 s (36 atoms, 60 k-points) on 16 vCPUs (AMD EPYC), summing to 38 min.", "Our DFT code, PBEsol+U single point, 4 runs (18 atoms, spin-polarised): from 7 s (25 k-points, light settings) to 13 s (48 k-points) on 4 vCPUs (AMD EPYC), summing to 39 s.", "Our DFT code, PBEsol+U single point (18 atoms, 200 k-points, spin-polarised): 11 s on 16 vCPUs (AMD EPYC).", "Our DFT code, PBEsol+U search for the lowest filling of the orbitals, 2 runs (18 atoms, 15 k-points, spin-polarised, light settings): 5 to 31 s each on 4 vCPUs (AMD EPYC).", "Our DFT code, PBEsol+U relaxation (18 atoms, 48 k-points, spin-polarised, 7 steps): 12 s on 16 vCPUs (AMD EPYC).", "Our DFT code, PBEsol+U single point with band energies, 2 runs (18 atoms, 200 k-points, spin-polarised): 16 s (bands at 31 k-points) and 20 s (bands at 103 k-points) on 16 vCPUs (AMD EPYC).", "Our DFT code, PBEsol+U DFPT permittivity and Born charges with their ground state (18 atoms, 100 k-points, further k-points of its own for the field's response, spin-polarised): 41 s on 16 vCPUs (AMD EPYC).", "phonopy, phonon spectrum and thermal properties from given force constants (9 atoms): 4 s on 4 vCPUs (AMD EPYC).", "phonopy, phonon density of states from given force constants (9 atoms): 2 s on 4 vCPUs (AMD EPYC).", "Together these used 11 vCPU-hours."]}}